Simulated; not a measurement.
{"formula": "Ac2MgFeO6", "space_group": "C2/m", "property": "band gap", "method": {"name": "HSE06, without phonons or spin–orbit coupling, but for the values that name the coupling", "program": "dft", "known_error": "In our tests on 44 magnetic insulators of 3d metals, HSE06 missed the measured gap, mostly an edge of absorption, by 0.7 eV on average, and was usually too wide."}, "notes": ["The least direct gap is taken within one spin.", "HSE06's band edges were sought on its k-mesh, at points where the ground state's bands lie at or near their edges, and where its own levels pointed to a narrower gap. So a place that symmetry doesn't fix is usually taken from those bands, and is only rough.", "HSE06 can hold up moments and open a false gap in a compound that is really a metal, as many with one d electron or a mixed valence are.", "That is with the moments along c, and is only an estimate, since a magnet's band edges may be other states in the two methods.", "Coordinates of k are in the reciprocal axes of the conventional cell.", "The remaining notes are on the crystal's structure and ground state.", "r²SCAN+U can choose the wrong magnetic order, or give one to a crystal that really has none."], "caution": "The crystal's structure or ground state is in some doubt; see the notes after the results.", "structure": {"cell": {"a": 9.8, "b": 5.512, "c": 5.56, "beta": 123.83}, "sites": [["Mg", "2a", 0, 0, 0], ["Fe", "2d", 0, 0.5, 0.5], ["Ac", "4i", 0.249, 0, 0.7484], ["O", "4i", 0.2464, 0, 0.2026], ["O", "8j", 0.0225, 0.2607, 0.2853]], "relaxed_in": "r²SCAN+U (U = 2.5 eV on Fe)", "starting_structure": "a calculated one from the Alexandria database"}, "values": {"band_gap_eV": 1.51, "gap_type": "indirect", "valence_top_at": "Γ", "conduction_bottom_at": "near k = (0.99, 0.49, −0.5)", "least_direct_gap_eV": 1.76, "least_direct_gap_at": "near k = (0.99, 0.49, −0.5)", "band_gap_with_spin_orbit_eV": 1.51, "sizes_of_the_largest_moments_within_atomic_spheres_μB": {"Fe": 3.3, "O": 0.12}}, "ground_state": {"method": "r²SCAN+U", "program": "dft", "energy_above_hull_meV_per_atom": 0, "band_gap_eV": 0.36, "band_gap_with_spin_orbit_eV": 0.36, "magnetic_order": "ferromagnetic", "kind_of_order_is_decided_in_this_method": false}, "notes_on_the_results": {"notes": ["Both edges belong to the majority spin.", "Spin–orbit coupling doesn't change the gap in r²SCAN+U on this structure, and so is taken not to change HSE06's.", "The remaining notes are on the crystal's structure and ground state.", "The magnetic order is undecided, since the lowest states are too close to rank with confidence."]}, "run_times": {"this_property": ["HSE06 single point with band energies (10 atoms, 60 k-points, bands at 6 k-points, spin-polarised): 39 s on 16 vCPUs (Intel Xeon)."]}}